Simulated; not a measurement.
{"formula": "FeP4", "space_group": "C2/c", "property": "Mössbauer parameters", "of": {"nucleus": "57Fe"}, "method": {"name": "r²SCAN", "program": "dft", "known_error": "In our tests its isomer shifts missed 37 measured ones by 0.07 mm/s on average, and its splittings were typically a quarter off, but far more in FeSi, FeP and FeSe and where d orbitals are nearly degenerate."}, "notes": ["The parameters are for atoms at rest. Velocities are for the γ ray of 14.41 keV. The splitting has the sign of eQVzz, for the excited level's tabulated quadrupole moment Q of +160 mb (Stone, IAEA, INDC(NDS)-0833, 2021). A site's number counts its element's sites in the structure's order.", "The isomer shift is against α-iron, at room temperature, from the density at the nucleus by a straight line that is fitted to the measured shifts of 37 sites.", "Where the asymmetry is near 1, the signs and Vzz's axis say little.", "The remaining notes are on the crystal's structure and ground state.", "A crystal with this formula and space group has been made, but this one began from another, predicted structure, and needn't have the same arrangement of atoms."], "structure": {"cell": {"a": 5.042, "b": 10.379, "c": 16.743, "beta": 97.46}, "sites": [["Fe", "4e", 0, 0.0099, 0.25], ["Fe", "8f", 0.1708, 0.1647, 0.5847], ["P", "8f", 0.0305, 0.4828, 0.4342], ["P", "8f", 0.0592, 0.1779, 0.4501], ["P", "8f", 0.1053, 0.0079, 0.8842], ["P", "8f", 0.1334, 0.3116, 0.9004], ["P", "8f", 0.2123, 0.3424, 0.7727], ["P", "8f", 0.2145, 0.3532, 0.278]], "relaxed_in": "r²SCAN", "starting_structure": "a guess, made by putting other elements into another crystal's structure, and relaxing or resizing it with learned potentials"}, "values": {"sites": {"Fe1": {"isomer_shift_mm_per_s": 0.05, "quadrupole_splitting_mm_per_s": -0.41, "Vzz_1e21_V_per_m2": -2.2, "asymmetry": 0.87, "Vzz_axis": "at 70° to its shortest bond (to P)"}, "Fe2": {"isomer_shift_mm_per_s": 0.08, "quadrupole_splitting_mm_per_s": -0.61, "Vzz_1e21_V_per_m2": -3.2, "asymmetry": 0.96, "Vzz_axis": "at 89° to its shortest bond (to P)"}}, "mean_isomer_shift_mm_per_s": 0.07}, "ground_state": {"method": "r²SCAN", "program": "dft", "energy_above_hull_meV_per_atom": 0, "magnetic_order": "none"}, "notes_on_the_results": {"notes": ["By Löwdin's projections, Fe1's d orbitals hold 7.13 electrons, and dxy + dx²−y² − (dxz + dyz)/2 − dz² is −0.04, with z along the axis of Vzz; Fe2's d orbitals hold 7.12 electrons, and dxy + dx²−y² − (dxz + dyz)/2 − dz² is −0.05, with z along the axis of Vzz. These counts move charge from anions to cations, so they compare only between sites with like neighbours, and to about 0.03 electron. A positive imbalance makes Vzz more positive, but uneven p orbitals, which aren't counted, often outweigh it.", "The remaining notes are on the crystal's structure and ground state.", "At its size, the gap in r²SCAN is typically 20 to 40% too narrow, by our tests, and can be under half the real one."]}, "run_times": {"this_property": ["r²SCAN single point with electric field gradients (30 atoms, 96 k-points): 13 s on 16 vCPUs (AMD EPYC).", "r²SCAN single point (30 atoms, 96 k-points): 23 s on 16 vCPUs (AMD EPYC).", "Together these used 9.6 vCPU-minutes."]}}